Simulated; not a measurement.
{"material": "amorphous Ge₃₃Sb₁₇S₂₈Te₂₂", "family": "selector and phase-change alloys", "design": {"base": "Ge", "second": "S", "second_percent": 28, "third": "Sb", "third_percent": 17, "fourth": "Te", "fourth_percent": 22}, "nominal_atomic_percent": {"Ge": 33.0, "S": 28.0, "Sb": 17.0, "Te": 22.0}, "method": "One cell of this glass, which learned potentials quenched from the melt and DFT then relaxed. One cell's values scatter about the glass's. The melts were cooled under a load, which was chosen to bring six trial glasses near their measured densities. So fast a quench leaves more disorder than a real glass has, and the composition may really crystallise or unmix. VASP then calculated the cells in r²SCAN+rVV10 at one k-point, without spin. A cell counts as relaxed if no force is over 0.15 eV/Å. A learned potential proposes how the ions follow a strain or a field, and directions in which it slides are pinned. That can leave one cell's modulus a fifth too high. The moduli are Voigt's averages, an upper bound. Neighbours are counted within 0.4 Å of the sum of their covalent radii but not across four-membered rings, and their means are over the atoms. The mean bond length averages each kind of bond's median. The formation energy is from the elements' crystals and molecules, whose runs had their own cutoff and k-meshes, with no correction. The electrons' responses are plain r²SCAN's. The spectrum is of independent electrons on a finer mesh, with the empty bands raised by HSE06's shift. Tauc's line is fitted where α is 100,000 to 400,000 per cm. The index is at 1550 nm, from that spectrum alone. The index leaves out the defects' absorption, below the Tauc gap or under 0.25 eV in r²SCAN. A nearly gapless cell's index can be a fifth from the others'.", "check_against_measurements": {"summary": "Against measurements on chalcogenide films and glasses, this method's mean error, and its root-mean-square error in a change, were: density 3% low and 4% (32 cases, and 1 with no value); Young's modulus 14% low and 20% (32 cases); index 7% high and 11% (18 cases); dielectric constant κ 4% high and 24% (8 cases, and 2 with no value); Tauc gap 22% low and 29% (27 cases). Over amorphous materials of all sorts, they were 1% high and 2% for 50 bond lengths, and 1% high and 13% for 53 coordination numbers. Between like materials the Tauc gap did no better than predicting no change. There were too few cases to judge dielectric constant κ. No formation energy or thermal conductivity was compared.", "properties": {"density": {"bar": "met", "least_change_taken_as_resolved": "10%"}, "Young's modulus": {"bar": "missed, with an error in a change of 20%, against a bar of 13% and 44% for predicting no change", "least_change_taken_as_resolved": "22%"}, "refractive index": {"bar": "missed, with an error in a change of 11%, against a bar of 3.5% and 22% for predicting no change", "least_change_taken_as_resolved": "13%"}, "mean bond length": {"bar": "missed, with an error in a change of 2.7% among films, against a bar of 2% and 22% for predicting no change", "least_change_taken_as_resolved": "4%"}, "mean coordination number": {"bar": "missed, with an error in a change of 13% (15% among films), against a bar of 10% and 69% for predicting no change", "least_change_taken_as_resolved": "17%"}}, "failed": {"Tauc gap, between like materials": "an error in a change of 29%, against a bar of 9% and 24% for predicting no change"}}, "atoms_in_the_cell": {"Ge": 32, "S": 27, "Sb": 16, "Te": 21}, "density_g_per_cm3": 4.733, "youngs_modulus_gpa": 24.274, "mean_coordination": 2.833, "mean_bond_length_angstrom": 2.547, "formation_energy_ev_per_atom": -0.071, "static_dielectric_constant": 25.405, "refractive_index": 3.994, "tauc_gap_ev": 0.602, "bulk_modulus_gpa": 18.862, "shear_modulus_gpa": 9.441, "electronic_dielectric_constant": 13.279, "hse06_gap_between_levels_at_gamma_ev": 0.832, "failures": [], "structure_from_the_learned_potential": {"cubic_cell_side_angstrom": 14.02, "positions_angstrom": {"Ge": [[5.054, 11.858, 6.575], [5.492, 13.165, 1.165], [12.538, 13.994, 10.296], [13.393, 5.707, 0.504], [0.328, 10.775, 2.098], [13.727, 10.991, 12.059], [10.249, 13.129, 3.897], [2.043, 6.269, 12.458], [13.341, 3.036, 8.465], [10.157, 10.871, 9.622], [3.026, 13.418, 0.807], [6.93, 1.098, 0.663], [8.993, 11.601, 7.443], [7.238, 1.278, 6.031], [7.042, 10.587, 10.816], [10.939, 5.961, 0.319], [11.824, 12.318, 0.301], [1.959, 1.519, 1.664], [7.514, 1.04, 10.231], [4.915, 0.984, 4.984], [9.143, 4.441, 6.03], [9.033, 13.584, 6.006], [12.483, 3.242, 2.422], [3.512, 10.109, 7.857], [3.003, 5.89, 1.888], [5.641, 1.782, 12.716], [6.91, 2.314, 8.226], [13.736, 9.622, 5.7], [9.973, 0.271, 10.861], [8.759, 2.942, 13.567], [3.542, 3.396, 1.039], [9.401, 13.444, 0.467]], "S": [[0.773, 1.641, 7.167], [2.694, 13.513, 12.619], [7.28, 2.988, 11.571], [3.739, 2.96, 12.82], [13.189, 13.174, 12.436], [12.627, 10.2, 13.877], [0.501, 7.451, 13.883], [3.989, 13.817, 6.805], [11.889, 10.866, 5.958], [2.408, 11.267, 1.151], [9.568, 12.127, 11.44], [8.754, 9.166, 10.016], [10.028, 0.68, 2.333], [5.639, 0.14, 11.166], [10.3, 1.156, 12.977], [6.853, 5.148, 13.96], [13.355, 8.061, 4.128], [13.827, 5.056, 2.599], [12.505, 2.365, 4.455], [8.516, 2.708, 4.804], [13.276, 12.869, 2.025], [4.959, 5.99, 3.132], [13.854, 1.734, 10.4], [1.652, 7.836, 10.776], [1.879, 0.953, 3.846], [8.05, 6.176, 5.083], [1.1, 4.582, 8.928]], "Sb": [[13.91, 6.547, 9.603], [2.316, 6.624, 5.97], [12.709, 9.998, 9.77], [13.767, 12.336, 8.505], [9.807, 7.924, 5.046], [2.443, 11.101, 12.223], [13.492, 1.599, 0.549], [6.215, 7.066, 8.269], [7.98, 6.55, 12.255], [1.028, 2.898, 5.135], [1.067, 8.528, 7.73], [7.21, 10.172, 2.75], [4.294, 2.825, 8.553], [12.619, 13.202, 5.129], [1.754, 8.128, 3.555], [6.263, 7.067, 1.398]], "Te": [[11.696, 5.038, 5.872], [5.9, 12.505, 3.69], [2.373, 12.193, 9.53], [5.764, 2.728, 2.326], [4.714, 8.048, 6.03], [6.838, 12.368, 8.71], [9.983, 10.844, 2.654], [4.25, 3.493, 5.837], [8.544, 4.292, 8.543], [11.014, 7.242, 7.475], [10.068, 4.287, 2.094], [7.836, 9.627, 6.172], [4.903, 8.995, 9.955], [13.801, 3.82, 12.818], [9.523, 8.138, 0.035], [1.68, 11.032, 4.757], [3.844, 7.768, 0.086], [11.148, 0.56, 7.191], [10.331, 4.901, 12.014], [6.347, 10.909, 0.115], [4.513, 5.387, 9.715]]}}, "structure_relaxed_by_dft": {"cubic_cell_side_angstrom": 13.998, "positions_angstrom": {"Ge": [[4.928, 11.769, 6.514], [5.457, 13.168, 1.141], [12.568, 13.97, 10.379], [13.357, 5.777, 0.458], [0.288, 10.801, 2.117], [13.666, 10.931, 12.148], [10.307, 13.148, 3.909], [2.139, 6.199, 12.532], [13.255, 3.031, 8.505], [10.131, 10.797, 9.594], [2.995, 13.379, 0.805], [6.923, 1.143, 0.746], [8.979, 11.567, 7.425], [7.185, 1.225, 5.948], [6.988, 10.559, 10.755], [10.903, 6.11, 0.313], [11.66, 12.259, 0.475], [1.927, 1.55, 1.615], [7.582, 1.011, 10.167], [4.835, 0.901, 4.919], [9.131, 4.386, 5.985], [9.04, 13.571, 6.0], [12.449, 3.291, 2.389], [3.465, 10.012, 7.885], [2.977, 5.955, 1.843], [5.745, 1.784, 12.699], [6.877, 2.236, 8.165], [13.711, 9.602, 5.699], [10.005, 0.244, 10.817], [8.798, 3.045, 13.468], [3.544, 3.402, 0.98], [9.2, 13.582, 0.487]], "S": [[0.738, 1.701, 7.131], [2.736, 13.417, 12.561], [7.333, 2.985, 11.475], [3.802, 2.89, 12.746], [13.159, 13.117, 12.447], [12.644, 10.16, 0.024], [0.613, 7.473, 13.893], [3.858, 13.732, 6.721], [11.881, 10.865, 5.958], [2.416, 11.204, 1.151], [9.586, 12.07, 11.396], [8.687, 9.112, 9.964], [10.087, 0.73, 2.351], [5.835, 0.039, 11.249], [10.251, 1.167, 12.94], [6.82, 5.179, 13.886], [13.333, 8.055, 4.115], [13.884, 5.046, 2.509], [12.478, 2.46, 4.449], [8.445, 2.692, 4.721], [13.283, 12.931, 2.036], [4.896, 5.981, 3.162], [13.969, 1.68, 10.371], [1.767, 7.71, 10.77], [1.804, 1.018, 3.817], [8.023, 6.16, 5.11], [1.045, 4.585, 8.883]], "Sb": [[13.887, 6.564, 9.641], [2.318, 6.547, 5.909], [12.67, 9.922, 9.839], [13.649, 12.267, 8.548], [9.837, 7.858, 5.184], [2.413, 11.0, 12.236], [13.404, 1.619, 0.528], [6.275, 7.023, 8.208], [7.893, 6.639, 12.174], [1.009, 2.973, 5.106], [1.07, 8.409, 7.674], [7.272, 10.127, 2.778], [4.23, 2.717, 8.52], [12.672, 13.208, 5.207], [1.748, 8.181, 3.522], [6.288, 7.019, 1.461]], "Te": [[11.705, 5.04, 5.935], [5.938, 12.48, 3.669], [2.291, 12.109, 9.542], [5.762, 2.859, 2.329], [4.699, 8.048, 6.002], [6.755, 12.329, 8.61], [10.066, 10.814, 2.728], [4.289, 3.458, 5.805], [8.511, 4.22, 8.502], [10.924, 7.13, 7.662], [10.063, 4.409, 2.119], [7.774, 9.626, 6.118], [4.913, 8.877, 9.957], [13.604, 3.869, 12.699], [9.447, 8.264, 13.912], [1.759, 10.98, 4.807], [3.915, 7.863, 0.096], [11.121, 0.632, 7.18], [10.328, 5.014, 11.953], [6.453, 10.945, 0.137], [4.501, 5.321, 9.567]]}}, "run_times": ["melt and quench on a learned NEP in LAMMPS, and an anneal on PET-MAD-S 1.6, 6 runs (96 to 104 atoms): 1,030 to 1,258 s each on 4 vCPUs (AMD EPYC).", "r²SCAN+rVV10 relaxation in VASP, 6 runs (96 to 104 atoms): 345 to 1,016 s each on 16 vCPUs (AMD EPYC, Intel Xeon).", "r²SCAN response to a field in VASP, 4 runs (96 to 104 atoms): 1,359 to 3,476 s each on 16 vCPUs (AMD EPYC, Intel Xeon).", "r²SCAN+rVV10 force constants in VASP, 4 runs (96 to 104 atoms): 681 to 1,175 s each on 16 vCPUs (AMD EPYC, Intel Xeon).", "r²SCAN+rVV10 elastic constants in VASP, 6 runs (96 to 104 atoms): 736 to 1,554 s each on 16 vCPUs (AMD EPYC, Intel Xeon).", "HSE06 levels in VASP, 4 runs (96 to 104 atoms): 138 to 254 s each on 16 vCPUs (AMD EPYC).", "r²SCAN optical spectrum in VASP, 4 runs (96 to 104 atoms): 415 to 999 s each on 16 vCPUs (AMD EPYC, Intel Xeon)."]}